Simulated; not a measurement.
{"reaction": "[Sc(SH)3]2 → 2 Sc(SH)3", "what": "Splitting the dimer of tris(sulfanyl)scandium, in the gas", "ligands": {"SH": "sulfanyl"}, "about": "Each species is calculated as one uncharged molecule in vacuum, in its lowest form found, whatever its form in a real solid, liquid or vapour. Molecules are chosen to fill series, and some have never been made.", "series": ["Splitting the dimer of M(SH)3, in the gas", "Splitting the dimer of ScZ3, in the gas"], "method": {"program": "The DFT code, in Gaussian basis sets, with all electrons and scalar relativity (X2C).", "structures": "Shapes, conformers and spins were searched with the learned potential OrbMol-v2. The lowest few of each spin were then relaxed in PBE0-D3(BJ), which also gave the harmonic vibrations. That used x2c-TZVPPall on C and H, and the energies' basis on other atoms.", "energies": "Single points on those structures, each with a search for lower electronic states, in x2c-TZVPPall (quadruple zeta from K on) with added diffuse functions, and with no counterpoise correction. Open shells are unrestricted, and so is a singlet where that lowers it. Each species has the spin that is lowest in ωB97M-V, which is the main method. ωB97M(2) is a double hybrid.", "CCSD(T)": "On restricted Hartree–Fock orbitals, in x2c-TZVPPall, plus MP2's change on going to x2c-QZVPPall with added diffuse functions. Hf to Hg instead have cc-pwCVTZ-PP and cc-pwCVQZ-PP, with core potentials. The valence is correlated, with any shells just under it, and the rest is frozen. It isn't extrapolated to a complete basis.", "thermal_terms": "An ideal gas at 1 bar, of rigid rotors with PBE0-D3(BJ)'s unscaled harmonic vibrations. The entropy of modes under about 100 cm⁻¹ is damped by Grimme's formula. Only one conformer counts, so entropies and free energies of floppy molecules are rough. All the methods share these terms, and the spin–orbit shift.", "charges_and_bond_orders": "Intrinsic charges and spin populations come from the DFT code's own form of intrinsic atomic orbitals, and bond orders are Wiberg–Mayer indices in similar orbitals.", "spin_orbit_coupling": "Only degenerate radicals' first-order lowering is counted, from their PBE0 orbitals, or for a free atom from the DFT code's built-in PBE atom."}, "check_against_measurements": "This reaction counts as unchecked, as the check had too few cases like it. On 20 measured enthalpies of splitting dimers (halides of Li, Na, K, Al, Ga, In, Sn and Fe, and Al2Me6), ωB97M-V is off by a mean of 5 kJ/mol (3.1%), and passes the marks that were set beforehand.", "check_of_the_search": "Of 139 random reactions that were searched again, with 2.5 times the effort and other random starts, 0 of 263 species and 2 of 32 saddles came out over 4 kJ/mol lower. The largest fall in a barrier was 41 kJ/mol (13%). The reaction enthalpies moved by a mean of 0.1 kJ/mol (0.04%). That leaves out 1 whose repeat hadn't ended.", "products_less_reactants": {"enthalpy_at_298_K_kJ_per_mol": {"ωB97M-V": 223.3, "PBE0-D3(BJ)": 236.9, "r²SCAN-D4": 217.0, "ωB97M(2)": 238.5, "CCSD(T)": 242.5}, "agreement": "The 5 values agree on its sign. They span 26 kJ/mol, or 11% of ωB97M-V's.", "its_parts_kJ_per_mol": {"ωB97M-V electronic energy": 235.5, "spin–orbit shift": 0.0, "PBE0-D3(BJ) zero-point energy": -17.2, "heating to 298 K": 5.1}, "PBE0-D3(BJ)_entropy_at_298_K_J_per_mol_K": 218, "ωB97M-V_Gibbs_energy_at_1_bar_kJ_per_mol": {"298 K": 158, "500 K": 114, "700 K": 71}, "D3(BJ)_dispersion's_part_of_PBE0's_value_kJ_per_mol": 35.2}, "ceilings_on_the_rate": {"method": "A rough ceiling, as no path was searched: the equilibrium constant, times the rate at which the two products would rejoin if every collision of hard spheres 5 Å across did so, and at most kT/h. A barrier to rejoining, a change of spin or the need to line up makes the real rate lower, perhaps by powers of ten. It's the forward rate alone, in the high-pressure limit, so a small molecule at a reactor's pressure can be far slower, and a surface far faster. The rates aren't checked against measurements, and an error of 10 kJ/mol changes one 8-fold at 300 °C. The methods share their entropies, whose error can be tenfold too, and isn't in the spread.", "200 °C": {"log10_of_the_rate_per_s": {"ωB97M-V": -3.9, "PBE0-D3(BJ)": -5.4, "r²SCAN-D4": -3.2, "ωB97M(2)": -5.6, "CCSD(T)": -6.0}, "spread_across_methods_in_powers_of_ten": 2.8, "in_ωB97M-V": {"set_by": "the products' parting", "ΔH_kJ_per_mol": 223, "log10_of_the_prefactor_of_exp(−ΔH/RT)_per_s": 20.7}}, "300 °C": {"log10_of_the_rate_per_s": {"ωB97M-V": 0.3, "PBE0-D3(BJ)": -0.9, "r²SCAN-D4": 0.9, "ωB97M(2)": -1.0, "CCSD(T)": -1.4}, "spread_across_methods_in_powers_of_ten": 2.3, "in_ωB97M-V": {"set_by": "the products' parting", "ΔH_kJ_per_mol": 222, "log10_of_the_prefactor_of_exp(−ΔH/RT)_per_s": 20.6}}, "400 °C": {"log10_of_the_rate_per_s": {"ωB97M-V": 3.3, "PBE0-D3(BJ)": 2.3, "r²SCAN-D4": 3.8, "ωB97M(2)": 2.1, "CCSD(T)": 1.8}, "spread_across_methods_in_powers_of_ten": 2.0, "in_ωB97M-V": {"set_by": "the products' parting", "ΔH_kJ_per_mol": 221, "log10_of_the_prefactor_of_exp(−ΔH/RT)_per_s": 20.4}}}, "species": [{"species": "[Sc(SH)3]2", "name": "tris(sulfanyl)scandium dimer", "formula": "H6S6Sc2", "spin": "singlet", "starts_relaxed": {"by the learned potential": 88, "by DFT, until clearly higher": 6}, "in_PBE0-D3(BJ)": {"bonds_to_the_centre": [{"ligand": "SH", "count": 4, "binds": "bridging", "distances_Å": {"Sc–S": [2.596, 2.63]}, "sum_of_those_bonds'_orders": 1.05, "ligand's_intrinsic_charge_e": -0.36}, {"ligand": "SH", "count": 2, "distances_Å": {"Sc–S": 2.385}, "bond_order": 0.97, "relaxed_force_constant_N_per_m": 172, "ligand's_intrinsic_charge_e": -0.39}], "angles_degrees": {"S–Sc–S": [72, 112, 115, 122, 123, 124]}, "distance_between_the_centres_Å": 2.874, "bond_order_between_the_centres": 0.09, "centre's_charge_e": {"intrinsic": 1.11, "Bader": 1.88}, "dipole_moment_D": 0.62, "highest_filled_level_eV": -7.59, "orbital_gap_eV": 4.5, "zero_point_energy_kJ_per_mol": 151.2, "entropy_at_298_K_J_per_mol_K": 544, "strongest_harmonic_infrared_bands_[cm⁻¹,km/mol]": [[325, 147], [386, 157], [455, 167], [498, 74], [619, 46]], "atoms_Å": "Sc 0.000 0.000 0.000; S -0.745 2.066 -1.385; H 0.316 2.893 -1.320; S -1.991 -0.757 -1.545; H -2.820 0.303 -1.561; S 0.830 -2.007 -1.417; H -0.232 -2.833 -1.450; Sc 0.084 0.062 -2.872; S 2.079 0.817 -1.398; H 2.907 -0.243 -1.415; S -0.058 -0.076 2.383; H 0.415 -1.337 2.321; S 0.182 0.133 -5.254; H 1.360 0.781 -5.153"}}, {"species": "Sc(SH)3", "name": "tris(sulfanyl)scandium", "formula": "H3S3Sc", "spin": "singlet", "starts_relaxed": {"by the learned potential": 36, "by DFT, until clearly higher": 4}, "in_PBE0-D3(BJ)": {"bonds_to_the_centre": [{"ligand": "SH", "count": 3, "distances_Å": {"Sc–S": 2.382}, "bond_order": 0.99, "relaxed_force_constant_N_per_m": 173, "ligand's_intrinsic_charge_e": -0.41}], "angles_degrees": {"S–Sc–S": [120]}, "centre's_charge_e": {"intrinsic": 1.22, "Bader": 1.89}, "dipole_moment_D": 0.04, "highest_filled_level_eV": -7.84, "orbital_gap_eV": 5.28, "zero_point_energy_kJ_per_mol": 67.0, "entropy_at_298_K_J_per_mol_K": 381, "strongest_harmonic_infrared_bands_[cm⁻¹,km/mol]": [[125, 36], [389, 158], [495, 140], [2669, 12]], "atoms_Å": "Sc 0.000 0.000 0.000; S -0.597 0.124 -2.302; H 0.683 -0.144 -2.628; S -1.654 0.350 1.677; H -2.570 0.551 0.708; S 2.244 -0.495 0.628; H 1.881 -0.421 1.924"}}], "notes_on_the_results": {"remarks": ["The dimer is bridged by 4 SH."]}, "run_times": ["search over shapes, conformers and spins, with the learned potential OrbMol-v2, 2 runs (7 to 14 atoms): 33 to 394 s each on 4 vCPUs (AMD EPYC).", "PBE0-D3(BJ) relaxations and vibrations, in the DFT code (14 atoms): 1,272 s on 8 vCPUs (AMD EPYC).", "single points in four functionals, with PBE0's charges and bond orders, in the DFT code (14 atoms): 271 s on 8 vCPUs (AMD EPYC).", "PBE0-D3(BJ) relaxations and vibrations, in the DFT code (7 atoms): 278 s on 4 vCPUs (AMD EPYC).", "single points in four functionals, with PBE0's charges and bond orders, in the DFT code (7 atoms): 82 s on 4 vCPUs (AMD EPYC).", "CCSD(T) in a triple-zeta basis, and MP2 in a quadruple-zeta one, in the DFT code (14 atoms): 325 s on 32 vCPUs (AMD EPYC).", "CCSD(T) in a triple-zeta basis, and MP2 in a quadruple-zeta one, in the DFT code (7 atoms): 32 s on 8 vCPUs (AMD EPYC)."]}